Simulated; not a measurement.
{"material": "PbZrO₃/LaAl₀.₅Y₀.₅O₃ on LaAl₀.₅Y₀.₅O₃(001)", "family": "junctions of perovskite oxides", "design": {"substrate": "LaAl0.5Y0.5O3", "face": "001", "first": "PbZrO3", "second": "LaAl0.5Y0.5O3"}, "junction": "PbZrO₃/LaAl₀.₅Y₀.₅O₃ on LaAl₀.₅Y₀.₅O₃(001)", "structure": "perovskite", "substrate": "LaAl₀.₅Y₀.₅O₃", "face": "(001)", "method": {"program": "dft", "version": "0.2.0 for most permittivities and relaxations of superlattices", "settings": "PAW at 520 eV. Each layer is relaxed in r²SCAN as a strained bulk crystal. Its band edges are those of a dielectric-dependent hybrid, which is PBE0 with its share of exact exchange set once to the inverse of the layer's electronic permittivity in r²SCAN. r²SCAN adds the shifts from a finer k-mesh and from spin–orbit coupling. The potentials at the atoms of an r²SCAN superlattice line up the two layers, whose middles are held while the interfaces relax, and the barriers are the mean of its two interfaces'."}, "check_against_measurements": {"summary": "The barrier for holes was compared with five measured junctions (Schafranek et al., 2011; Treske et al., 2015; Baniecki et al., 2017; Kim et al., 2019; Hoffmann et al., 2026), which are too few for a verdict. Two of the five are photoemission values that their authors think 0.3 and 0.4 eV too small, and two more junctions were left out since laboratories disagree. Its mean error was 0.58 eV in a value, more than the measured values' mean size of 0.34 eV, and 0.43 eV in a change between two junctions, which beats predicting no change (0.73 eV) only through one of the five. Two barriers calculated as 1.1 eV were measured as 0.16 and 0.30 eV, and one calculated as −0.54 eV as 0.15 eV. HSE06, which hadn't been chosen beforehand, did better on the same five, with 0.37 eV in a value and 0.16 eV in a change. The barrier for electrons did worse than predicting no change, with a mean error of 1.2 eV on six junctions, whose values were derived from valence offsets and gaps, or from tunnelling fits that their authors call underestimates (Kim et al., 2017 and 2019; Cho et al., 2021). Alloys and the gaps are unchecked.", "properties": {"barrier for holes": {"bar": "missed, with too few cases, an error in a change of 0.43 eV, against a bar of 0.35 and 0.73 for predicting no change, and an error in a value of 0.58 eV, against a bar of 0.17", "least_change_taken_as_resolved": "0.75 eV"}}, "failed": {"barrier for electrons": "an error in a change of 0.83 eV, against a bar of 0.13 and 0.27 for predicting no change"}}, "warnings": "An alloy is one small ordered cell, the interfaces are undoped, and the atoms don't vibrate. Whether a layer could be grown, or would relax its strain, separate or take another structure, is untested. Each bulk layer keeps a centre of inversion, so a ferroelectric is calculated unpolarised. The superlattice's free planes can polarise. In five junctions with a titanate, barring their moves in the plane changed the r²SCAN line-up by up to 0.05 eV. Relaxed in the DFT code's r²SCAN, eleven alloys' lattice constants lay from 0.1% below to 0.8% above the interpolated ones, so an alloy's strains can be out by that much. Two B cations in equal amounts are in rock-salt order, whose gap may be far from a random alloy's. The layers share an AO plane at one interface and a BO₂ plane at the other, and the barriers are the mean of the two. Those planes leave no charge even where the cations' valences differ, so any electron gas is left out.", "definitions": "The barrier for electrons is the second layer's conduction edge less the first's, and that for holes is the first's valence edge less the second's. Of the four methods, the last is the result, and the only one that the check against measurements speaks of. The substrate only sets the lattice in the plane. Strain is positive under tension, against a lattice that in an alloy is interpolated linearly between calculated ones.", "barriers_from_the_first_layer_into_the_second_eV": {"r²SCAN": {"electrons": 1.551, "holes": 0.34}, "HSE06": {"electrons": 1.986, "holes": 0.645}, "dielectric-dependent hybrid": {"electrons": 2.158, "holes": 0.9}, "that hybrid with spin–orbit coupling": {"electrons": 2.509, "holes": 0.891}}, "calculated_alignment": "straddling (type I)", "layers": [{"material": "PbZrO₃", "is_an_ordered_model_of_an_alloy": false, "strains_along_the_cell_vectors_in_the_plane_percent": [-2.81, -2.81], "principal_strains_in_the_plane_percent": [-2.81, -2.81], "strain_along_the_growth_percent": 2.71, "mean_bonds_A": {"Zr–O": 2.093}, "mean_B_O_B_angles_degrees": {"in the plane": 153.0, "across the plane": 162.6}, "electronic_permittivity_r2scan": 5.96, "share_of_exact_exchange": 0.168, "orbitals_of_the_edges_r2scan": {"valence": {"O 2p": 0.752, "Pb 6s": 0.239}, "conduction": {"O 2s": 0.146, "O 2p": 0.084, "Zr 4s": 0.011, "Zr 5s": 0.01, "Zr 4d": 0.055, "Pb 6p": 0.692}}, "gap_eV": {"r²SCAN": 2.979, "HSE06": 3.533, "dielectric-dependent hybrid": 3.662, "that hybrid with spin–orbit coupling": 3.314}, "structure_before_relaxing_A": {"symbols": ["O", "O", "O", "O", "O", "O", "O", "O", "O", "O", "O", "O", "Zr", "Zr", "Zr", "Zr", "Pb", "Pb", "Pb", "Pb"], "cell": [[5.682, 0.0, 0.0], [0.0, 5.682, 0.0], [0.0, 0.0, 8.409351]], "positions": [[1.27845, 1.56255, -0.210246], [4.11945, 1.27845, 0.210246], [1.56255, 4.40355, -0.210246], [4.40355, 4.11945, 0.210246], [0.284083, 0.0, 2.102338], [2.556917, 2.841, 2.102338], [1.27845, 1.56255, 4.414922], [4.11945, 1.27845, 3.994429], [1.56255, 4.40355, 4.414922], [4.40355, 4.11945, 3.994429], [-0.284083, 0.0, 6.307013], [3.125083, 2.841, 6.307013], [0.0, 0.0, 0.0], [2.841, 2.841, 0.0], [0.0, 0.0, 4.204676], [2.841, 2.841, 4.204676], [2.841, 0.0, 2.102338], [0.0, 2.841, 2.102338], [2.841, 0.0, 6.307013], [0.0, 2.841, 6.307013]]}, "structure_after_relaxing_A": {"symbols": ["O", "O", "O", "O", "O", "O", "O", "O", "O", "O", "O", "O", "Zr", "Zr", "Zr", "Zr", "Pb", "Pb", "Pb", "Pb"], "cell": [[5.682, 0.0, 0.0], [0.0, 5.682, 0.0], [0.0, 0.0, 8.491195]], "positions": [[1.116357, 1.722982, 8.272164], [3.957357, 1.118018, 0.219031], [1.724643, 4.563982, 8.272164], [4.565643, 3.959018, 0.219031], [0.321625, 0.046064, 2.122799], [2.519375, 2.887064, 2.122799], [1.116357, 1.722982, 4.464629], [3.957357, 1.118018, 4.026566], [1.724643, 4.563982, 4.464629], [4.565643, 3.959018, 4.026566], [5.360375, -0.046064, 6.368396], [3.162625, 2.794936, 6.368396], [0.0, 0.0, -0.0], [2.841, 2.841, -0.0], [0.0, 0.0, 4.245597], [2.841, 2.841, 4.245597], [2.816863, -0.102693, 2.122799], [0.024137, 2.738307, 2.122799], [2.865137, 0.102693, 6.368396], [-0.024137, 2.943693, 6.368396]]}}, {"material": "LaAl₀.₅Y₀.₅O₃", "is_an_ordered_model_of_an_alloy": true, "strains_along_the_cell_vectors_in_the_plane_percent": [0.0, 0.0], "principal_strains_in_the_plane_percent": [0.0, 0.0], "strain_along_the_growth_percent": 0.64, "mean_bonds_A": {"Al–O": 1.939, "Y–O": 2.225}, "mean_B_O_B_angles_degrees": {"in the plane": 151.0, "across the plane": 149.4}, "electronic_permittivity_r2scan": 4.36, "share_of_exact_exchange": 0.229, "orbitals_of_the_edges_r2scan": {"valence": {"O 2p": 0.945, "La 5p": 0.025, "La 5d": 0.02, "La 4f": 0.007}, "conduction": {"O 2s": 0.015, "O 2p": 0.042, "Al 3p": 0.011, "Y 4d": 0.195, "La 5d": 0.215, "La 4f": 0.52}}, "gap_eV": {"r²SCAN": 4.87, "HSE06": 6.164, "dielectric-dependent hybrid": 6.72, "that hybrid with spin–orbit coupling": 6.715}, "structure_before_relaxing_A": {"symbols": ["O", "O", "O", "O", "O", "O", "O", "O", "O", "O", "O", "O", "Al", "Y", "Y", "Al", "La", "La", "La", "La"], "cell": [[5.682, 0.0, 0.0], [0.0, 5.682, 0.0], [0.0, 0.0, 8.035]], "positions": [[1.27845, 1.56255, -0.200889], [4.11945, 1.27845, 0.200889], [1.56255, 4.40355, -0.200889], [4.40355, 4.11945, 0.200889], [0.28408, 0.0, 2.00875], [2.55692, 2.841, 2.00875], [1.27845, 1.56255, 4.218389], [4.11945, 1.27845, 3.816611], [1.56255, 4.40355, 4.218389], [4.40355, 4.11945, 3.816611], [-0.28408, 0.0, 6.02625], [3.12508, 2.841, 6.02625], [0.0, 0.0, 0.0], [2.841, 2.841, 0.0], [0.0, 0.0, 4.0175], [2.841, 2.841, 4.0175], [2.841, 0.0, 2.00875], [0.0, 2.841, 2.00875], [2.841, 0.0, 6.02625], [0.0, 2.841, 6.02625]]}, "structure_after_relaxing_A": {"symbols": ["O", "O", "O", "O", "O", "O", "O", "O", "O", "O", "O", "O", "Al", "Y", "Y", "Al", "La", "La", "La", "La"], "cell": [[5.682, 0.0, 0.0], [0.0, 5.682, 0.0], [0.118556, 0.0, 8.086166]], "positions": [[1.193443, 1.559002, 7.672832], [4.166376, 1.106721, 0.404874], [1.63418, 4.575279, 7.681292], [4.607113, 4.122998, 0.413333], [0.559609, 0.141119, 1.871269], [2.340669, 2.982119, 2.171814], [1.384654, 1.734279, 4.447956], [3.975165, 1.281998, 3.629749], [1.825391, 4.400002, 4.456416], [4.415902, 3.947721, 3.638209], [5.240947, -0.141119, 6.214897], [3.459887, 2.699881, 5.914352], [-0.0, 0.0, -0.0], [2.841, 2.841, 0.0], [0.059278, 0.0, 4.043083], [2.900278, 2.841, 4.043083], [2.93292, -0.202422, 2.039759], [-0.032642, 2.638578, 2.003324], [2.867636, 0.202422, 6.046407], [0.151198, 3.043422, 6.082842]]}}], "superlattice": {"thicknesses_A": {"LaAl₀.₅Y₀.₅O₃": 22.2, "PbZrO₃": 27.6}, "atoms_held": [1, 3, 6, 8, 11, 14, 17, 20, 23, 26, 29, 31, 34, 36, 39, 42, 45, 48, 51, 53, 56, 59, 63, 66, 70, 73, 76, 79, 82, 85, 89, 92, 95, 98, 102, 105, 108, 111, 115, 118], "structure_before_relaxing_A": {"symbols": ["O", "O", "O", "O", "O", "O", "O", "O", "O", "O", "O", "O", "O", "O", "O", "O", "O", "O", "O", "O", "O", "O", "O", "O", "O", "O", "O", "O", "O", "O", "O", "O", "O", "Al", "Al", "Al", "Y", "Y", "Y", "Y", "Y", "Al", "Al", "Al", "La", "La", "La", "La", "La", "La", "La", "La", "La", "La", "La", "O", "O", "O", "O", "O", "O", "O", "O", "O", "O", "O", "O", "O", "O", "O", "O", "O", "O", "O", "O", "O", "O", "O", "O", "O", "O", "O", "O", "O", "O", "O", "O", "O", "O", "O", "O", "O", "O", "O", "Zr", "Zr", "Zr", "Zr", "Zr", "Zr", "Zr", "Zr", "Zr", "Zr", "Zr", "Zr", "Zr", "Pb", "Pb", "Pb", "Pb", "Pb", "Pb", "Pb", "Pb", "Pb", "Pb", "Pb", "Pb", "Pb"], "cell": [[5.682, 0.0, 0.0], [0.0, 5.682, 0.0], [0.326029, 0.0, 49.83334]], "positions": [[1.400916, 1.559002, 49.420006], [1.193443, 1.559002, 7.672832], [1.311999, 1.559002, 15.758998], [4.284932, 1.106721, 8.49104], [4.403488, 1.106721, 16.577206], [1.841653, 4.575279, 49.428466], [1.63418, 4.575279, 7.681292], [1.752736, 4.575279, 15.767458], [4.725669, 4.122998, 8.499499], [4.844225, 4.122998, 16.585665], [0.559609, 0.141119, 1.871269], [0.678165, 0.141119, 9.957435], [0.796721, 0.141119, 18.043601], [2.340669, 2.982119, 2.171814], [2.459225, 2.982119, 10.25798], [2.577781, 2.982119, 18.344146], [1.384654, 1.734279, 4.447956], [1.50321, 1.734279, 12.534122], [1.621766, 1.734279, 20.620288], [3.975165, 1.281998, 3.629749], [4.093721, 1.281998, 11.715915], [4.212277, 1.281998, 19.802081], [1.825391, 4.400002, 4.456416], [1.943947, 4.400002, 12.542582], [2.062503, 4.400002, 20.628748], [4.415902, 3.947721, 3.638209], [4.534458, 3.947721, 11.724375], [4.653014, 3.947721, 19.810541], [5.240947, 5.540881, 6.214897], [5.359503, 5.540881, 14.301063], [3.459887, 2.699881, 5.914352], [3.578443, 2.699881, 14.000518], [3.696999, 2.699881, 22.086684], [0.0, 0.0, 0.0], [0.118556, 0.0, 8.086166], [0.237112, 0.0, 16.172332], [2.959556, 2.841, 8.086166], [3.078112, 2.841, 16.172332], [0.059278, 0.0, 4.043083], [0.177834, 0.0, 12.129249], [0.29639, 0.0, 20.215415], [2.900278, 2.841, 4.043083], [3.018834, 2.841, 12.129249], [3.13739, 2.841, 20.215415], [2.93292, 5.479578, 2.039759], [3.051476, 5.479578, 10.125925], [3.170032, 5.479578, 18.212091], [5.649358, 2.638578, 2.003324], [0.085914, 2.638578, 10.08949], [0.20447, 2.638578, 18.175656], [2.867636, 0.202422, 6.046407], [2.986192, 0.202422, 14.132573], [0.151198, 3.043422, 6.082842], [0.269754, 3.043422, 14.169008], [0.38831, 3.043422, 22.255174], [1.442386, 1.722982, 24.140724], [1.442386, 1.722982, 32.631919], [1.442386, 1.722982, 41.123114], [4.283386, 1.118018, 24.578786], [4.283386, 1.118018, 33.069981], [4.283386, 1.118018, 41.561176], [3.957357, 1.118018, 0.219031], [2.050672, 4.563982, 24.140724], [2.050672, 4.563982, 32.631919], [2.050672, 4.563982, 41.123114], [4.891672, 3.959018, 24.578786], [4.891672, 3.959018, 33.069981], [4.891672, 3.959018, 41.561176], [4.565643, 3.959018, 0.219031], [0.647654, 0.046064, 26.482554], [0.647654, 0.046064, 34.973749], [0.647654, 0.046064, 43.464944], [2.845404, 2.887064, 26.482554], [2.845404, 2.887064, 34.973749], [2.845404, 2.887064, 43.464944], [1.442386, 1.722982, 28.824384], [1.442386, 1.722982, 37.315579], [1.442386, 1.722982, 45.806774], [4.283386, 1.118018, 28.386321], [4.283386, 1.118018, 36.877516], [4.283386, 1.118018, 45.368711], [2.050672, 4.563982, 28.824384], [2.050672, 4.563982, 37.315579], [2.050672, 4.563982, 45.806774], [4.891672, 3.959018, 28.386321], [4.891672, 3.959018, 36.877516], [4.891672, 3.959018, 45.368711], [5.686404, 5.635936, 22.236956], [5.686404, 5.635936, 30.728151], [5.686404, 5.635936, 39.219346], [5.686404, 5.635936, 47.710541], [3.488654, 2.794936, 30.728151], [3.488654, 2.794936, 39.219346], [3.488654, 2.794936, 47.710541], [0.326029, 0.0, 24.359755], [0.326029, 0.0, 32.85095], [0.326029, 0.0, 41.342145], [3.167029, 2.841, 24.359755], [3.167029, 2.841, 32.85095], [3.167029, 2.841, 41.342145], [2.841, 2.841, 0.0], [0.326029, 0.0, 28.605352], [0.326029, 0.0, 37.096547], [0.326029, 0.0, 45.587742], [3.167029, 2.841, 28.605352], [3.167029, 2.841, 37.096547], [3.167029, 2.841, 45.587742], [3.142892, 5.579307, 26.482554], [3.142892, 5.579307, 34.973749], [3.142892, 5.579307, 43.464944], [0.350166, 2.738307, 26.482554], [0.350166, 2.738307, 34.973749], [0.350166, 2.738307, 43.464944], [3.191166, 0.102693, 22.236956], [3.191166, 0.102693, 30.728151], [3.191166, 0.102693, 39.219346], [3.191166, 0.102693, 47.710541], [0.301892, 2.943693, 30.728151], [0.301892, 2.943693, 39.219346], [5.983892, 2.943693, 47.710541]]}, "structure_after_relaxing_A": {"symbols": ["O", "O", "O", "O", "O", "O", "O", "O", "O", "O", "O", "O", "O", "O", "O", "O", "O", "O", "O", "O", "O", "O", "O", "O", "O", "O", "O", "O", "O", "O", "O", "O", "O", "Al", "Al", "Al", "Y", "Y", "Y", "Y", "Y", "Al", "Al", "Al", "La", "La", "La", "La", "La", "La", "La", "La", "La", "La", "La", "O", "O", "O", "O", "O", "O", "O", "O", "O", "O", "O", "O", "O", "O", "O", "O", "O", "O", "O", "O", "O", "O", "O", "O", "O", "O", "O", "O", "O", "O", "O", "O", "O", "O", "O", "O", "O", "O", "O", "Zr", "Zr", "Zr", "Zr", "Zr", "Zr", "Zr", "Zr", "Zr", "Zr", "Zr", "Zr", "Zr", "Pb", "Pb", "Pb", "Pb", "Pb", "Pb", "Pb", "Pb", "Pb", "Pb", "Pb", "Pb", "Pb"], "cell": [[5.682, 0.0, 0.0], [0.0, 5.682, 0.0], [0.326029, 0.0, 49.83334]], "positions": [[1.607978, 1.462664, 49.640622], [1.193443, 1.559002, 7.672832], [1.308545, 1.56488, 15.75432], [4.284932, 1.106721, 8.49104], [4.398542, 1.108294, 16.579645], [1.812905, 4.392359, 49.639798], [1.63418, 4.575279, 7.681292], [1.752552, 4.582295, 15.767032], [4.725669, 4.122998, 8.499499], [4.843309, 4.13106, 16.591339], [0.467794, 0.060678, 1.859526], [0.678165, 0.141119, 9.957435], [0.790145, 0.148027, 18.038376], [2.425673, 2.937646, 2.050559], [2.459225, 2.982119, 10.25798], [2.589516, 2.980941, 18.320148], [1.36234, 1.767768, 4.378881], [1.50321, 1.734279, 12.534122], [1.567029, 1.784498, 20.561944], [3.938613, 1.260101, 3.606986], [4.093721, 1.281998, 11.715915], [4.208448, 1.328815, 19.825367], [1.846859, 4.414956, 4.365193], [1.943947, 4.400002, 12.542582], [2.008005, 4.358567, 20.548509], [4.435108, 3.919559, 3.602081], [4.534458, 3.947721, 11.724375], [4.631954, 3.954292, 19.851755], [5.239885, 5.534758, 6.196868], [5.359503, 5.540881, 14.301063], [3.448531, 2.699183, 5.894479], [3.578443, 2.699881, 14.000518], [3.625141, 2.799086, 22.242266], [0.049298, -0.016992, -0.023545], [0.118556, 0.0, 8.086166], [0.233771, 0.007314, 16.172645], [2.959556, 2.841, 8.086166], [3.080409, 2.84557, 16.16764], [0.036515, 0.014043, 4.009593], [0.177834, 0.0, 12.129249], [0.29082, 0.017348, 20.203175], [2.919623, 2.836087, 4.002231], [3.018834, 2.841, 12.129249], [3.101285, 2.84473, 20.1967], [2.893739, 5.505912, 1.954546], [3.051476, 5.479578, 10.125925], [3.161218, 5.491714, 18.220772], [5.673555, 2.713758, 1.919007], [0.085914, 2.638578, 10.08949], [0.208496, 2.661574, 18.188662], [2.859037, 0.200137, 6.014137], [2.986192, 0.202422, 14.132573], [0.150484, 3.04586, 6.059909], [0.269754, 3.043422, 14.169008], [0.368161, 3.03573, 22.211946], [1.425417, 1.706894, 23.998082], [1.442386, 1.722982, 32.631919], [1.4466, 1.723665, 41.152017], [4.277282, 1.106588, 24.680294], [4.283386, 1.118018, 33.069981], [4.280568, 1.113734, 41.578218], [4.261906, 1.281472, 0.328434], [1.940093, 4.444752, 24.016778], [2.050672, 4.563982, 32.631919], [2.063977, 4.573591, 41.171054], [4.90042, 3.915553, 24.589933], [4.891672, 3.959018, 33.069981], [4.90702, 3.946714, 41.567547], [4.419052, 4.216614, 0.343536], [0.675214, -0.018812, 26.506444], [0.647654, 0.046064, 34.973749], [0.645941, 0.042855, 43.524429], [2.823952, 2.880016, 26.478289], [2.845404, 2.887064, 34.973749], [2.870875, 2.911088, 43.503373], [1.443071, 1.70938, 28.834929], [1.442386, 1.722982, 37.315579], [1.43923, 1.743038, 45.860125], [4.28039, 1.102418, 28.377755], [4.283386, 1.118018, 36.877516], [4.279541, 1.099492, 45.483804], [2.047588, 4.548826, 28.849864], [2.050672, 4.563982, 37.315579], [2.07798, 4.577682, 45.870585], [4.887181, 3.952067, 28.373496], [4.891672, 3.959018, 36.877516], [4.928674, 3.941392, 45.451727], [5.590323, 5.511521, 22.373613], [5.682942, 5.631113, 30.732796], [5.686404, 5.635936, 39.219346], [5.75171, 5.593669, 47.851406], [3.49383, 2.784534, 30.727022], [3.488654, 2.794936, 39.219346], [3.491135, 2.92445, 47.733978], [0.307481, 0.011274, 24.403605], [0.326029, 0.0, 32.85095], [0.32355, 0.002556, 41.388741], [3.191617, 2.822235, 24.299507], [3.167029, 2.841, 32.85095], [3.174392, 2.839486, 41.352232], [2.826434, 2.784221, -0.050425], [0.333166, -0.005811, 28.618724], [0.326029, 0.0, 37.096547], [0.317619, 0.001493, 45.739012], [3.156913, 2.831251, 28.587368], [3.167029, 2.841, 37.096547], [3.185468, 2.8207, 45.617489], [3.168454, 5.572714, 26.529541], [3.142892, 5.579307, 34.973749], [3.102245, 5.558465, 43.505706], [0.337329, 2.783164, 26.492148], [0.350166, 2.738307, 34.973749], [0.357603, 2.743822, 43.515188], [3.1092, 0.102233, 22.14683], [3.189406, 0.103194, 30.739938], [3.191166, 0.102693, 39.219346], [3.155033, -0.073356, 47.804555], [0.296272, 2.940026, 30.738488], [0.301892, 2.943693, 39.219346], [6.022023, 2.945973, 47.790404]]}}, "run_times": ["r²SCAN relaxation of a strained layer in the DFT code, 4 runs (20 atoms): 41 to 107 s each on 16 vCPUs (AMD EPYC, Intel Xeon).", "r²SCAN bands and permittivity of a strained layer in the DFT code, 2 runs (20 atoms): 85 to 86 s each on 16 vCPUs (AMD EPYC).", "r²SCAN, HSE06, dielectric-dependent hybrid and spin–orbit levels of a strained layer in the DFT code, 2 runs (20 atoms): 128 to 182 s each on 16 vCPUs (AMD EPYC, Intel Xeon).", "r²SCAN relaxation of the superlattice (120 atoms): 260 s on 16 vCPUs (AMD EPYC)."]}